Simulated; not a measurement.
{"formula": "AgSnO(PO4)", "space_group": "C2/c", "property": "point defect", "of": {"defect": "interstitial Ag"}, "method": {"name": "r²SCAN supercell at one k-point, searched from several starting structures in PBEsol, relaxed in VASP, given its energies by single points in our DFT code, corrected for its size, and set against HSE06's band edges", "program": "VASP 6.6.1 for the supercells' structures, with our DFT code for their energies, our DFT code for the band edges and the permittivity, and pydefect 0.10.1 for the correction", "known_error": "This sort of defect wasn't checked systematically, but donors' levels deeper than 0.1 eV were 0.4 eV from measured ones on average, and anion vacancies' 0.6 eV; formation energies were 0.5 eV off for Schottky and Frenkel pairs, nearly all in halides, and a like calculation of neutral oxygen vacancies was 0.8 eV off. All those tests but the oxygen vacancies' had VASP's energies for the supercells, and not our DFT code's. The cells weren't relaxed again in our DFT code, which would usually change the energies only slightly."}, "notes": ["Charges from +3 to −1 were calculated, in a supercell of 80 atoms whose images lie 10.3 Å apart. There, at one mean-value k-point, away from Γ, VASP relaxed nine defect structures with PBEsol, and then, with r²SCAN, the best at each charge that the defect held. A relaxation stops, often at its first step in the second functional, once it is predicted to gain under 4 meV more in the first or 8 meV in the second, and that gain is counted. One that runs out of steps may have up to 50 meV left. The size correction (after Kumagai and Oba) uses a static permittivity of 8.1 to 11.5 by axis.", "Where Ag has a partly filled d or f shell, its levels are less sure, since r²SCAN misplaces such a shell.", "Only its likeliest places were calculated, so a lower one may have been missed. Only the nearest neighbours are listed, so longer bonds may be left out. HSE06 often makes so wide a gap too narrow, by a few tenths of an eV or, in the widest, by over 2 eV, so levels may lie further from one edge or both than is given, and one just inside the true gap may be missed. The edges' error also passes into the formation energies of charged states, and of those with a shallow or localised carrier.", "The remaining notes are on the crystal's structure and ground state.", "r²SCAN puts Cu's and Ag's filled d levels too high, so such a compound's gap is typically 0.8 to 1.5 eV too narrow, and can close."], "caution": "Some of these results are doubtful; see the notes after them.", "values": {"host_band_gap_eV": 3.19, "stable_charges": [1, 0], "further_charges_may_be_stable": true, "transition_levels": [{"charges": "+1/0", "above_valence_band_eV": null, "below_conduction_band_eV": null}], "formation_energy_with_fermi_level_at_valence_band_top_eV": {"+1": 0.41, "0": null}, "formation_energy_with_fermi_level_in_mid_gap_eV": 2.0, "growth_for_these_energies": {"chemical_potentials_from_elements_at_0_K_eV": {"Ag": 0.0}, "in_equilibrium_with": ["the phases into which the crystal would decompose, in its place", "elemental Ag", "solid SnO₂ from the Materials Project", "solid Ag₃PO₄ (structure by analogy)", "solid AgSn₂(PO₄)₃ (structure by analogy)"]}, "unpaired_electrons": {"+1": 0, "0": 1}}, "structure": {"cell": {"a": 6.944, "b": 8.795, "c": 7.253, "beta": 116.1}, "sites": [["Ag", "4e", 0, 0.3363, 0.25], ["Sn", "4a", 0, 0, 0], ["P", "4e", 0, 0.6818, 0.25], ["O", "4e", 0, 0.0827, 0.25], ["O", "8f", 0.0905, 0.2173, 0.6317], ["O", "8f", 0.1779, 0.4233, 0.9006]], "relaxed_in": "r²SCAN", "starting_structure": "a calculated one from the Alexandria database"}, "ground_state": {"method": "r²SCAN", "program": "our DFT code", "energy_above_hull_meV_per_atom": 30, "magnetic_order": "none"}, "notes_on_the_results": {"notes": ["Aligned by the mean electrostatic potential, HSE06's valence-band top lies 0.94 eV below r²SCAN's, and its conduction-band bottom 0.35 eV above r²SCAN's, whose gap is 1.91 eV with the supercell's settings. These values leave out spin–orbit coupling, which narrows the ground state's gap by 0.06 eV. Unless it is said below, a deep level stays put while those edges move, so its depth changes by that edge's shift.", "The formation energies and levels are from single points in our DFT code with r²SCAN, at the same k-point, on the structures that VASP relaxed: the perfect cell's and the defect's at a charge of +1, and also as the trapped electron distorts it. The elements' energies are our DFT code's too, as the chemical potentials are. The structures, the spins, the orbitals that decide which states count and the relaxation that follows a capture are VASP's. So are r²SCAN's own gap and band edges above.", "It isn't known whether the defect can turn negative.", "At a charge of +1, it has 2 O at 2.08 to 2.14 Å. At a charge of 0 the defect has the localised electron. 31% of its orbital is on one Sn, with 14% in all on two O nearby. The Sn's 6 bonds to O, of 1.96 to 2.25 Å, lengthen by between 0.05 and 0.28 Å.", "By these energies the crystal can't form from O₂ at 1000 K and 1 bar (−1.10 eV for O), so, of the growths that its competing phases allow, the one that needs the least of that gas is taken, whether or not it is the best. These energies put the crystal 30 meV per atom above its competing phases of other formulas, so it is taken as level with them, which narrows the chemical potentials' range or fixes them.", "The following capture's numbers are only for information, and aren't settled, since the energy of one of its two charges isn't. At a charge of 0 the defect can capture a hole from the valence-band top, which frees 2.95 eV. The atoms then move, by 4.9 amu^½ Å in mass-weighted distance, and give 0.92 eV to phonons, so the emission peaks at 2.02 eV. Of that relaxation, 0.33 eV is the correction for the cell's size, mostly for the ions' polarisation beyond it. The motion and its forces are only those within the cell. By the forces that set off that motion, the phonons' mean energy is 63 meV, and so the Huang–Rhys factor is 15. That makes the band 0.57 eV wide at half its height in the cold, and 0.62 eV at 300 K. The two states' parabolas cross 1.1 eV up, which is the classical barrier to capture without light. Any error in HSE06's gap passes into these energies.", "At a charge of 0 the electron is loosely trapped. In our tests such ones came out up to 1.1 eV deeper than in HSE06, so that charge's energy and levels aren't settled.", "These numbers aren't settled, and are only for information. With the Fermi level at the valence-band top, the formation energy came out at 3.35 eV at a charge of 0. A localised carrier's energy is from an orbital of the distorted cell without it, and moves with its band edge from r²SCAN to HSE06. Counted from the valence-band top, the runs put the level (+1/0) at 2.95 eV."]}, "run_times": {"this_property": ["Our DFT code, r²SCAN single point (16 atoms, 48 k-points): 16 s on 4 vCPUs (Intel Xeon).", "Our DFT code, HSE06 single point with band energies (16 atoms, 48 k-points, bands at 2 k-points): 29 s on 16 vCPUs (AMD EPYC).", "Our DFT code, r²SCAN single point with band energies (16 atoms, 100 k-points, bands at 4 k-points): 20 s on 4 vCPUs (Intel Xeon).", "Our DFT code, r²SCAN DFPT Γ-point phonons, permittivity and Born charges with their ground state (16 atoms, 84 k-points, further k-points of its own for the field's response): 1.9 min on 16 vCPUs (Intel Xeon).", "pydefect, finite-size charge corrections, 17 runs: 2 to 3 s each on 4 vCPUs, summing to 39 s.", "Our DFT code, r²SCAN single point, 3 runs (1 k-point): from 25 s (80 atoms) to 33 s (81 atoms, charged cell) on 4 vCPUs (Intel Xeon), summing to 88 s.", "Our DFT code, r²SCAN single point with band energies (16 atoms, 100 k-points, bands at 15 k-points): 17 s on 4 vCPUs (Intel Xeon).", "Its runs, timed or not, include those on the perfect crystal, and any on an element, but not those behind its hull of competing phases."]}}